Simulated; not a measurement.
{"formula": "Y2NpO6", "space_group": "Immm", "property": "altermagnetism and spin splitting", "method": {"name": "r²SCAN+U (U = 1 eV on Np)", "program": "dft", "known_error": "Its classing of a given order agreed with a second analysis for all 137 antiferromagnets in our tests, so it is as sure as the calculated order and structure."}, "notes": ["These values belong to the calculated collinear order, which may well not be the real one, and another order would have others.", "In the calculated order, spins are parallel out to 3.89 Å, and opposed in all of the Np–Np pairs at 5.30 Å and in half at 6.37 Å. The real crystal's pattern can be another.", "The values leave out spin–orbit coupling.", "The remaining notes are on the crystal's structure and ground state.", "The moments on neptunium are the spins alone, without the orbital moment, which opposes the spin and is usually as large or larger. The real moments on neptunium, and their order, may be quite different, or they may vanish.", "With spin–orbit coupling a gap in r²SCAN+U is usually too narrow, so it needn't be nearer the real one than the gap without.", "r²SCAN+U can choose the wrong magnetic order, or give one to a crystal that really has none."], "caution": "The crystal's structure or ground state is in some doubt; see the notes after the results.", "structure": {"cell": {"a": 3.885, "b": 5.302, "c": 10.911}, "sites": [["Y", "4i", 0, 0, 0.3364], ["Np", "2a", 0, 0, 0], ["O", "4h", 0, 0.2685, 0.5], ["O", "8l", 0, 0.2418, 0.1555]], "relaxed_in": "r²SCAN+U (U = 1 eV on Np)", "starting_structure": "a calculated one, made by putting other elements into a structure from the Materials Project or the Crystallography Open Database and relaxing it with the learned potential PET-OMat"}, "values": {"is_altermagnet": false, "largest_spin_moment_within_a_sphere_μB": 1.12}, "ground_state": {"method": "r²SCAN+U", "program": "dft", "energy_above_hull_meV_per_atom": 8, "magnetic_order": "antiferromagnetic", "kind_of_order_is_decided_in_this_method": false}, "notes_on_the_results": {"notes": ["It isn't an altermagnet, since a translation takes one spin's atoms to the other's, which makes the two spins' bands the same at every k-point. None of the orders that were searched is one.", "The remaining notes are on the crystal's structure and ground state.", "The magnetic order is undecided, since the lowest states are too close to rank with confidence.", "The gap depends on the order: in r²SCAN+U and on the same k-points, another state, with a net moment of 1.0 μB per formula unit, has a gap that is 0.10 eV narrower."]}}